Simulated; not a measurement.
{"formula": "CaMg2Au4Ga", "space_group": "R-3m", "property": "Bader charges", "method": {"name": "r²SCAN, with Bader's analysis of the density", "program": "our DFT code", "known_error": "In our tests on over 100 crystals, our DFT code's and VASP's mean charges of an element differed by 0.01 e in the median, and by about 0.3 e at most, in perchlorates, where our DFT code's match a calculation with all the electrons."}, "notes": ["Sites are numbered by element in the order of the structure's list, and are given only where an element's atoms differ by 0.05 e or more.", "A Bader charge is not an oxidation state: in a salt it's usually smaller, and in an alloy it also counts how the atoms share the space.", "Our own script averages the atoms' charges, and gives any maximum of the density on a bond between two like atoms of a non-metal or metalloid to those atoms.", "Electrons between the atoms, as in an electride, count as an atom's unless the density has a maximum there.", "The values leave out spin–orbit coupling."], "structure": {"cell": {"a": 4.587, "c": 25.608}, "sites": [["Ca", "3a", 0, 0, 0], ["Mg", "6c", 0, 0, 0.2412], ["Au", "6c", 0, 0, 0.1281], ["Au", "6c", 0, 0, 0.3967], ["Ga", "3b", 0, 0, 0.5]], "relaxed_in": "r²SCAN", "starting_structure": "a calculated one from the Alexandria database"}, "values": {"mean_charges_e": {"Ca": 1.44, "Mg": 1.6, "Au": -1.29, "Ga": 0.53}, "charges_of_unlike_sites_e": {"Au1": -1.1, "Au2": -1.48}, "mean_basin_volumes_Å3": {"Ca": 13.7, "Mg": 6.2, "Au": 28.9, "Ga": 13.8}}, "ground_state": {"method": "r²SCAN", "program": "our DFT code", "energy_above_hull_meV_per_atom": 115, "magnetic_order": "none"}, "run_times": {"this_property": ["Our DFT code, r²SCAN single point with Bader charges (8 atoms, 578 k-points): 20 s on 4 vCPUs (AMD EPYC)."]}}